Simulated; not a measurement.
{"formula": "BaSi2", "space_group": "Pnma", "property": "orbital make-up of the electronic states", "method": {"name": "r²SCAN, with Löwdin's projections of the states", "program": "our DFT code", "known_error": "In our tests on 61 crystals, our DFT code and VASP agreed within 0.05 eV on a centre and 1 point on a share nine times in ten, but another choice of orbitals often changes a share by 10 to 60% of itself, and typically moves a centre by 0.1 eV, or by 0.3 for an early metal's d and 0.7 for a metal's p."}, "notes": ["Our DFT code projects the states on free atoms' orbitals, made orthogonal by Löwdin's method, and our own script averages over energy, so counts and shares are approximate.", "A shell's centre is the mean energy of the middle 80% of its filled states, over all its element's atoms, and its marks are the means around their 10% and 90% points. Its count includes its share of the bonds, so a formally empty shell has one too.", "Energies are from the valence-band top, and states are counted down to −17 eV. A shell may have gaps between its marks, so its centre is a mean and needn't be a level. Weight in a distant band can pull a mark far out, and the centre too.", "The shares of the highest filled and the lowest empty state are means over any states that are degenerate with them. Those within 0.3 eV can differ, since a flatter band nearby can outweigh that state.", "The rest of the states lies in shells that aren't named, such as most elements' outer s, or in no orbital, as between the atoms. Most metals' empty p shells aren't projected on, so their neighbours' counts and shares take in part of that weight.", "The empty d shell of Ba is projected on for the shares, and not for the counts.", "The d shell of Ba is wide enough to take in part of the neighbours' states, so its weight in the filled states can be too high.", "These states are calculated without spin–orbit coupling, which would split Ba 5p."], "structure": {"cell": {"a": 9.021, "b": 6.762, "c": 11.601}, "sites": [["Ba", "4c", 0.0141, 0.25, 0.1923], ["Ba", "4c", 0.3418, 0.25, 0.9048], ["Si", "4c", 0.1981, 0.25, 0.4666], ["Si", "4c", 0.4141, 0.25, 0.5897], ["Si", "8d", 0.1947, 0.0734, 0.6445]], "relaxed_in": "r²SCAN", "starting_structure": "a calculated one from the Materials Project"}, "values": {"filled_shells": {"Ba 5p": {"electrons_per_atom": 6.0, "centre_eV": -13.34, "lower_mark_eV": -13.5, "upper_mark_eV": -13.0}, "Si 3p": {"electrons_per_atom": 3.1, "centre_eV": -2.19, "lower_mark_eV": -7.7, "upper_mark_eV": -0.6}}, "shares_within_0.3_eV_of_the_valence_band_top_percent": {"Si 3p": 81, "Ba 5d": 11, "the rest": 7}, "shares_within_0.3_eV_of_the_conduction_band_bottom_percent": {"Ba 5d": 55, "Si 3p": 38, "the rest": 7}, "shares_of_the_highest_filled_state_percent": {"Si 3p": 86, "Ba 5d": 8, "the rest": 6}, "shares_of_the_lowest_empty_state_percent": {"Ba 5d": 56, "Si 3p": 36, "the rest": 8}}, "ground_state": {"method": "r²SCAN", "program": "our DFT code", "energy_above_hull_meV_per_atom": 0, "magnetic_order": "none"}, "notes_on_the_results": {"notes": ["The highest energy at which Ba 5p holds most of the states is −13.15 eV, and the next band begins 1.75 eV above that.", "The remaining notes are on the crystal's structure and ground state.", "At its size, the gap in r²SCAN is typically 20 to 40% too narrow, by our tests, and can be under half the real one."]}, "run_times": {"this_property": ["Our DFT code, r²SCAN single point with density of states, 2 runs (24 atoms, 36 k-points, 240-point k-mesh for the density of states): 39 to 42 s each on 16 vCPUs (AMD EPYC).", "Of these, the runs added for the analysis of the shells (methods run: r²SCAN) used 10 vCPU-minutes.", "Of these, the runs added for the analysis of the band edges (methods run: r²SCAN) used 11 vCPU-minutes.", "A calculation may also rest on runs that weren't added for it."]}}